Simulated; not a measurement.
{"formula": "Ca3Y4Se8", "space_group": "C2/m", "property": "band gap", "method": {"name": "HSE06, without phonons or spin–orbit coupling", "program": "dft", "known_error": "In our tests HSE06 closed several narrow gaps, of up to 0.3 eV, and an optical one of 0.75 eV. A zero can also be false where the real crystal has a lower symmetry."}, "notes": ["The calculation keeps the crystal's symmetry, so it could miss a gap that needs orbitals or charges to order, or atoms to pair."], "structure": {"cell": {"a": 11.541, "b": 11.572, "c": 8.157, "beta": 134.68}, "sites": [["Ca", "2a", 0, 0, 0], ["Ca", "4e", 0.25, 0.25, 0], ["Y", "2b", 0, 0.5, 0], ["Y", "2d", 0, 0.5, 0.5], ["Y", "4f", 0.25, 0.25, 0.5], ["Se", "4g", 0, 0.2513, 0], ["Se", "4h", 0, 0.2511, 0.5], ["Se", "4i", 0.2511, 0, 0.5036], ["Se", "4i", 0.2566, 0, 0.0072]], "relaxed_in": "r²SCAN+rVV10", "starting_structure": "a calculated one from the Alexandria database"}, "values": {"band_gap_eV": 0.0}, "ground_state": {"method": "r²SCAN+rVV10", "program": "dft", "energy_above_hull_meV_per_atom": 21, "band_gap_eV": 0.0, "magnetic_order": "none"}, "run_times": {"this_property": ["HSE06 single point with band energies (15 atoms, 48 k-points, bands at 8 k-points): 34 s on 32 vCPUs (Intel Xeon)."]}}